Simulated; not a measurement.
{"formula": "Cu2MgSiTeSe3", "space_group": "Cm", "property": "infrared spectrum", "method": {"name": "r²SCAN, from the harmonic vibrations at Γ and the Born charges", "program": "dft", "known_error": "In our tests of r²SCAN on 200 measured infrared and Raman lines of 41 crystals, half of the frequencies were within 1.6% and nine in ten within 7%, soft ones worst, but no intensity was compared with a measurement."}, "notes": ["By symmetry, the optical modes are 12A′ + 9A″, seen in both Raman and infrared spectra.", "Only a few kinds of bond are examined in naming a mode's motion, so it may also stretch others.", "The lines are at their harmonic, transverse frequencies. Stability away from Γ wasn't calculated. Intensities are areas, averaged over directions and for a mole of the formula as it's written. A relative one has the largest as 100. Brackets give the direction of the field that is absorbed. Only the main shares of the kinetic energy are given.", "The values leave out spin–orbit coupling.", "The remaining notes are on the crystal's structure and ground state.", "r²SCAN puts Cu's and Ag's filled d levels too high, so such a compound's gap is typically 0.6 to 1.1 eV too narrow, and can close."], "structure": {"cell": {"a": 8.221, "b": 8.182, "c": 6.846, "beta": 125.95}, "sites": [["Cu", "4b", 0, 0.2374, 0], ["Mg", "2a", 0.4959, 0, 0.4671], ["Si", "2a", 0.9797, 0, 0.4823], ["Te", "2a", 0.3571, 0, 0.7535], ["Se", "2a", 0.885, 0, 0.7397], ["Se", "4b", 0.3611, 0.2746, 0.2292]], "relaxed_in": "r²SCAN", "starting_structure": "a calculated one from the Open Quantum Materials Database"}, "values": {"infrared_active_lines": 21, "strongest_line_cm-1": 395, "its_intensity_km_per_mol": 465, "total_intensity_km_per_mol": 1754, "highest_polar_longitudinal_frequency_cm-1": 414, "lines": [{"frequency_cm-1": 57, "symmetry": "A′ (⊥ b)", "relative_intensity": 0, "raman_active": true, "kinetic_energy": "Te 32%, Cu 31%, Se 27%"}, {"frequency_cm-1": 61, "symmetry": "A″ (∥ b)", "relative_intensity": 0, "raman_active": true, "kinetic_energy": "Se 53%, Cu 29%"}, {"frequency_cm-1": 68, "symmetry": "A″ (∥ b)", "relative_intensity": 0, "raman_active": true, "kinetic_energy": "Cu 68%, Se 17%"}, {"frequency_cm-1": 94, "symmetry": "A′ (⊥ b)", "relative_intensity": 0, "raman_active": true, "kinetic_energy": "Cu 49%, Te 29%, Se 17%"}, {"frequency_cm-1": 96, "symmetry": "A″ (∥ b)", "relative_intensity": 0, "raman_active": true, "kinetic_energy": "Cu 60%, Se 33%"}, {"frequency_cm-1": 111, "symmetry": "A′ (⊥ b)", "relative_intensity": 0, "raman_active": true, "kinetic_energy": "Se 48%, Mg 24%, Te 17%"}, {"frequency_cm-1": 143, "symmetry": "A′ (⊥ b)", "relative_intensity": 8, "raman_active": true, "kinetic_energy": "Cu 74%, Se 16%"}, {"frequency_cm-1": 159, "symmetry": "A′ (⊥ b)", "relative_intensity": 0, "raman_active": true, "kinetic_energy": "Cu 37%, Se 34%, Te 27%"}, {"frequency_cm-1": 160, "symmetry": "A″ (∥ b)", "relative_intensity": 0, "raman_active": true, "kinetic_energy": "Se 56%, Te 34%"}, {"frequency_cm-1": 167, "symmetry": "A″ (∥ b)", "relative_intensity": 1, "raman_active": true, "kinetic_energy": "Se 50%, Cu 46%", "motion": "stretches Cu–Se"}, {"frequency_cm-1": 168, "symmetry": "A′ (⊥ b)", "relative_intensity": 3, "raman_active": true, "kinetic_energy": "Se 72%, Cu 21%"}, {"frequency_cm-1": 180, "symmetry": "A″ (∥ b)", "relative_intensity": 5, "raman_active": true, "kinetic_energy": "Se 41%, Cu 38%, Te 20%", "motion": "stretches Cu–Se"}, {"frequency_cm-1": 186, "symmetry": "A′ (⊥ b)", "relative_intensity": 11, "raman_active": true, "kinetic_energy": "Se 56%, Cu 35%", "motion": "stretches Cu–Se"}, {"frequency_cm-1": 197, "symmetry": "A″ (∥ b)", "relative_intensity": 3, "raman_active": true, "kinetic_energy": "Se 71%, Cu 26%", "motion": "stretches Cu–Se"}, {"frequency_cm-1": 197, "symmetry": "A′ (⊥ b)", "relative_intensity": 1, "raman_active": true, "kinetic_energy": "Se 84%"}, {"frequency_cm-1": 246, "symmetry": "A′ (⊥ b)", "relative_intensity": 46, "raman_active": true, "kinetic_energy": "Mg 78%"}, {"frequency_cm-1": 260, "symmetry": "A″ (∥ b)", "relative_intensity": 71, "raman_active": true, "kinetic_energy": "Mg 80%, Se 20%"}, {"frequency_cm-1": 272, "symmetry": "A′ (⊥ b)", "relative_intensity": 29, "raman_active": true, "kinetic_energy": "Mg 70%, Se 29%"}, {"frequency_cm-1": 366, "symmetry": "A″ (∥ b)", "relative_intensity": 50, "raman_active": true, "kinetic_energy": "Si 82%, Se 17%", "motion": "stretches Si–Se"}, {"frequency_cm-1": 367, "symmetry": "A′ (⊥ b)", "relative_intensity": 49, "raman_active": true, "kinetic_energy": "Si 86%"}, {"frequency_cm-1": 395, "symmetry": "A′ (⊥ b)", "relative_intensity": 100, "raman_active": true, "kinetic_energy": "Si 83%", "motion": "stretches Si–Se"}]}, "ground_state": {"method": "r²SCAN", "program": "dft", "energy_above_hull_meV_per_atom": 49, "magnetic_order": "none"}, "notes_on_the_results": {"notes": ["The Born charges, as means over directions and each element's atoms, are 0.83 for Cu, 2.16 for Mg, 2.59 for Si, −1.24 for Te and −1.73 for Se. A line's dipole needn't follow from the mean Born charges, since their principal values run from −1.74 to −0.73 for Te and from −2.39 to −1.18 for Se."]}, "run_times": {"this_property": ["r²SCAN DFPT Γ-point phonons, permittivity and Born charges with their ground state (8 atoms, 128 k-points, 432-point k-mesh for the density and further k-points of its own for the field's response): 2.3 min on 16 vCPUs (AMD EPYC)."]}}